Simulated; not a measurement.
{"film": "amorphous InGaZnO₄ of low density (5.24 g/cm³)", "defect": "one added H", "method": "Plane-wave PAW DFT in VASP 6.6.1, with the potentials In_d, Ga_d_GW, Zn, O and H, at 450 eV, in a periodic amorphous cell of about 72 metal atoms, made self-consistent at the one k-point (¼, ¼, ¼). Each run begins with a rough one in PBEsol, which in a charged cell gives a BRMIX warning, as it starts from neutral atoms. Every run is a single point at a structure that r²SCAN relaxed in our DFT code, in a cell that a learned potential had quenched. A defect's structure is a minimum from a search about one site. It needn't be the lowest there, nor its charge the stable one. The cell has one defect for about 100 O, and a uniform background cancels any charge. Its O are matched to the perfect film's by the least movement, which also names any vacant site, and a distance from the defect is from the nearest of that site and its H. r²SCAN and LAK are meta-GGAs, and HSE06 is a screened hybrid. A quadrupole coupling, as NMR sees it, is C_Q = eQV_zz/h, where V_zz is the largest principal value in size of the electric field gradient at the nucleus, with the atoms at rest and no spin. η is that tensor's asymmetry, from 0 to 1, and near 1 the sign of C_Q means little. Q is 2.85783 for ²H, −25.58 for ¹⁷O, 772 for ¹¹⁵In, 107 for ⁷¹Ga and 122 for ⁶⁷Zn, in mb (Pyykkö, Mol. Phys. 116, 1328, 2018), the last good to 8%. The cores are frozen, so their polarisation is left out. The atoms described are any H, any hydroxyl's O, the nearest metal to any H on metal and, where electrons are trapped, the nearby metal or pair of metals whose spheres gain most s electrons in r²SCAN. Beside an H, those must also match the metals that hold the electrons in our DFT code. If that leaves no O or no metal, the most changed one is added, which is that within 4 Å whose 1s level the defect moves most, up or down. In, Ga and Zn count as bonded to O within 2.65, 2.35 and 2.5 Å, and to H within 2.45, 2.2 and 2.25, and H to O within 1.3.", "film's_making": "The film is modelled by 8 cubic, periodic and stoichiometric cells of 168 atoms, with no surface and no hydrogen of their own. A learned potential cooled each from a melt, at 10 K/ps from 1,900 to 700 K, in a swollen box that it then released, which left it less dense, with wider voids. r²SCAN relaxed the cells to zero pressure, though a cube keeps a shear stress of about 1 GPa, and aged them: it put a vacancy (neutral, and +2) or a proton at each O, or a hydride beside each metal atom, relaxed, undid that and relaxed again, and kept any form that was over 0.04 eV lower with no O–O or metal–metal bond. A wider search can still find lower ones. A sputtered or ALD film isn't made so, and its structure may differ.", "known_errors": "Against PySCF's r²SCAN with all electrons in 11 small molecules, the gradients at In, Ga and Zn were on average 10 to 12% too small with the usual potentials, and 2 to 4% with semicore ones, which free the next s and p shells. With either they were about 4% too small at O, and 3% too large at H. In four cells of amorphous InGaZnO₄, semicore potentials raised In's by 10%, Ga's by 9% and Zn's by 4%. No value here is corrected for that. In five defects' cells with the usual potentials, a cutoff of 600 eV or four k-points moved an element's in r²SCAN by under 1% on average. No larger cell was tried, and no second code has repeated a film.", "lab_check": "Against seven measured couplings of Zn, Ga and O in crystalline oxides and hydroxides, r²SCAN's median miss was 20%, which misses our bar of 15%, LAK's 20% and HSE06's 18%. r²SCAN's were 20 to 26% too small at three Ga, 43% at the one Zn, and up to 17% too large at three O. With semicore potentials, which we tried afterwards, its median miss was 18%. We found none at In or H, or in a film.", "series": "Quadrupole couplings: added H atoms in amorphous InGaZnO₄ of low density (5.24 g/cm³)", "cell": {"name": "cell 7, site 102", "atoms_with_no_defect": "In24 Ga24 Zn24 O96", "side_Å": 13.43, "film's_density_g/cm³": 5.24}, "charge": "−1", "hydrogen_is": "H on metal", "atoms_within_4_Å_of_the_defect_or_described_below,_by_their_numbers_in_this_cell,_xyz_in_Å": "H 168: 0.00 0.00 0.00; Zn 68: -0.99 0.24 -1.35; Zn 49: 0.62 0.62 1.58; O 110: -0.65 2.25 -1.24; O 108: -0.73 -0.05 2.76; O 139: 2.31 1.81 0.47; O 73: 2.15 0.15 -2.15; In 13: 1.60 2.14 -1.51; O 80: 2.26 -0.32 2.18; O 118: -2.85 -0.28 -1.45; O 162: -0.60 -0.23 -3.31; In 1: -1.25 3.08 0.61; O 102: 0.33 2.75 2.06; O 83: -2.61 1.83 1.32; Zn 69: -3.65 0.60 0.12; Ga 26: 3.52 0.66 1.27; Ga 46: 1.17 0.03 -3.74", "about_this_form": ["This form is a minimum in r²SCAN, but not in HSE06. Relaxing it in HSE06 in our DFT code led to another structure, with a move of 0.6 Å and a formation energy about 0.1 eV lower. All values here, HSE06's included, are at r²SCAN's structure.", "This form came from a search for H on metal, which usually isn't the lowest at this charge: in r²SCAN a hydroxyl beside a metal–metal bond is often lower.", "The film doesn't go back once this defect is undone, so its changes include a lasting rearrangement."], "nuclei": [{"nucleus": "²H of atom 168", "is": "an H on metal", "neighbours_(and_how_many_O_each_metal_has)": "Zn at 1.69 Å (3 O), Zn at 1.81 Å (4 O); nearest O at 2.65 and 2.85 Å", "C_Q_MHz": {"r²SCAN": 0.064, "LAK": 0.066, "HSE06": 0.067}, "η": {"r²SCAN": 0.1, "LAK": 0.1, "HSE06": 0.1}}, {"nucleus": "¹⁷O of atom 118", "is": "the most changed O within 4 Å", "neighbours_(and_how_many_O_each_metal_has)": "Zn at 1.93 Å (3 O), Zn at 1.97 Å (4 O), In at 2.11 Å (5 O), Zn at 2.26 Å (4 O)", "from_the_defect_Å": 3.2, "in_the_perfect_film": "Zn at 1.88 Å (4 O), Zn at 1.91 Å (4 O), In at 2.03 Å (5 O)", "moved_from_there_Å": 0.19, "in_the_perfect_film_in_r²SCAN": {"C_Q_MHz": 5.26, "η": 0.63}, "C_Q_MHz": {"r²SCAN": -2.48, "LAK": -2.25, "HSE06": -2.69}, "η": {"r²SCAN": 0.76, "LAK": 0.74, "HSE06": 0.73}}, {"nucleus": "⁶⁷Zn of atom 68", "is": "the nearest metal to an H on metal", "neighbours": "O at 1.93, 2.03 and 2.05 Å; H at 1.69 Å; nearest metal Zn at 3.06 Å", "from_the_defect_Å": 1.69, "in_the_perfect_film": "O at 1.88, 2.01, 2.05 and 2.17 Å; nearest metal In at 2.78 Å", "moved_from_there_Å": 1.63, "in_the_perfect_film_in_r²SCAN": {"C_Q_MHz": -24.4, "η": 0.54}, "C_Q_MHz": {"r²SCAN": -19.2, "LAK": -19.5, "HSE06": -20.0}, "η": {"r²SCAN": 0.59, "LAK": 0.59, "HSE06": 0.57}}], "other_atoms_within_4_Å": {"columns": "the atom (and its neighbours), its distance from the defect in Å, C_Q in MHz in the perfect film in r²SCAN, the same here in r²SCAN, LAK and HSE06, and η here in r²SCAN", "rows": ["Zn 49 (4 O and 1 H, was 4 O) 1.81 49.7 -15.7 -15.8 -16.0 0.77", "O 110 (In3Zn) 2.65 3.10 -2.31 -2.14 -2.42 0.66", "O 108 (InGaZn) 2.86 3.87 4.54 4.04 4.77 0.45", "O 139 (In2GaZn) 2.97 2.85 2.84 2.63 3.07 0.56", "O 73 (InGa2) 3.05 5.22 5.14 4.77 5.33 0.67", "In 13 (6 O) 3.07 181 -150 -148 -157 0.85", "O 80 (Ga2Zn) 3.16 4.74 5.04 4.58 5.23 0.49", "O 162 (Ga2Zn) 3.37 5.05 5.33 4.96 5.52 0.47", "In 1 (4 O) 3.37 -350 -331 -329 -353 0.58", "O 102 (In2GaZn) 3.45 -2.03 -2.83 -2.68 -2.89 0.35", "O 83 (In2Zn) 3.45 -4.89 -4.74 -4.37 -5.04 0.98", "Zn 69 (4 O) 3.70 28.5 26.2 26.8 26.6 0.39", "Ga 26 (4 O) 3.80 -9.1 -12.6 -12.6 -13.4 0.41", "Ga 46 (5 O) 3.92 -12.9 -14.6 -14.6 -15.1 0.73"]}, "run_times": ["r²SCAN ground state, with core levels and field gradients, in VASP, 2 runs (168 to 169 atoms): 525 to 940 s each on 16 vCPUs (AMD EPYC).", "LAK ground state, with core levels and field gradients, in VASP (169 atoms): 710 s on 16 vCPUs (AMD EPYC).", "HSE06 ground state, with core levels and field gradients, in VASP (169 atoms): 3,111 s on 16 vCPUs (Intel Xeon)."]}